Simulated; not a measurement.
{"formula": "CsNiCl3", "space_group": "P6_3/mmc", "property": "electronic permittivity and Born charges", "method": {"name": "HSE06 perturbation theory, with the ions held, on the structure from r²SCAN+U+rVV10 (U = 2.4 eV on Ni), in its magnetic order and averaged over that order's domains", "program": "dft", "known_error": "In our tests of HSE06 on 15 magnetic insulators, beside four in which it gave no value or didn't finish, the electronic permittivity was typically 6% from the measured one, and no crystal's mean error was much over 10%, except in two compounds of Eu, whose values were 20 and 51% too high."}, "notes": ["The indices and the reflectance, at normal incidence, hold well below the gap and above the vibrations, and the polarisability is by Clausius and Mossotti's relation. A single permittivity is a mean over directions, and the single index and the reflectance follow from the mean electronic permittivity. The principal indices are listed lowest first, and the birefringence is their spread.", "Tensors have x along a and y in the plane of a and b, and a Born tensor is that of the atom at its site's listed position, with a row for each direction of the field.", "The structure's stability wasn't tested in HSE06.", "The remaining notes are on the crystal's structure and ground state.", "In our tests on five chlorides and bromides, the gap in r²SCAN with a U was up to 1.5 eV too narrow.", "r²SCAN+U+rVV10 can choose the wrong magnetic order, or give one to a crystal that really has none."], "caution": "Some of these results are doubtful; see the notes after them.", "structure": {"cell": {"a": 7.114, "c": 5.914}, "sites": [["Cs", "2c", "1/3", "2/3", 0.25], ["Ni", "2a", 0, 0, 0], ["Cl", "6h", 0.845, 0.69, 0.25]], "relaxed_in": "r²SCAN+U+rVV10 (U = 2.4 eV on Ni)", "starting_structure": "a measured one from the Crystallography Open Database"}, "values": {"electronic_permittivity": 3.04, "refractive_index": 1.74, "principal_refractive_indices": [1.715, 1.715, 1.796], "birefringence": 0.082, "reflectance_below_the_gap": 0.073, "electronic_polarisability_Å3_per_formula_unit": 12.5, "electronic_permittivity_tensor": [[2.94, 0, 0], [0, 2.94, 0], [0, 0, 3.23]], "born_charges_e": [{"site": "Cs", "mean": 1.41, "tensor": [[1.47, 0, 0], [0, 1.47, 0], [0, 0, 1.27]]}, {"site": "Ni", "mean": 1.82, "tensor": [[1.5, 0, 0], [0, 1.5, 0], [0, 0, 2.46]]}, {"site": "Cl", "mean": -1.08, "tensor": [[-0.71, 0, 0], [0, -1.28, 0], [0, 0, -1.24]]}]}, "measured": ["The measured refractive index is 1.812, for light polarised along c, on a powder (Swanson et al., NBS Monograph 25, Section 6, 1968).", "The measured refractive index is 1.711, for light polarised in the basal plane, on a powder (Swanson et al., NBS Monograph 25, Section 6, 1968).", "An index that is measured with visible or near-infrared light lies above its long-wavelength limit, and the more so the nearer the light is to the gap."], "ground_state": {"method": "r²SCAN+U+rVV10", "program": "dft", "energy_above_hull_meV_per_atom": 0, "magnetic_order": "antiferromagnetic"}, "notes_on_the_results": {"notes": ["Those differ slightly, which adds to the error of any difference between the runs, and can by itself fail a check.", "The field's k-mesh was a little too coarse. So HSE06's response is corrected by half of the change that PBEsol+U shows from that mesh to a converged one, since HSE06's electronic permittivity changed by about that share in our tests. Uncorrected, the mean electronic permittivity is 3.02."]}, "run_times": {"this_property": ["HSE06 single point (20 atoms, 6 k-points, spin-polarised): 19 s on 16 vCPUs (AMD EPYC).", "HSE06 DFPT permittivity and Born charges with their ground state (20 atoms, 6 k-points, spin-polarised): 13 min on 32 vCPUs (AMD EPYC).", "PBEsol+U single point (20 atoms, 16 k-points, spin-polarised): 20 s on 4 vCPUs (AMD EPYC).", "PBEsol+U single point (20 atoms, 80 k-points, spin-polarised): 13 s on 16 vCPUs (AMD EPYC).", "PBEsol+U single point with band energies, 2 runs (20 atoms, 80 k-points, spin-polarised): 22 s (bands at 28 k-points) and 29 s (bands at 58 k-points) on 16 vCPUs (AMD EPYC).", "PBEsol+U DFPT permittivity and Born charges with their ground state (20 atoms, 6 k-points, spin-polarised): 46 s on 16 vCPUs (AMD EPYC).", "PBEsol+U DFPT permittivity and Born charges with their ground state (20 atoms, 16 k-points, further k-points of its own for the field's response, spin-polarised): 41 s on 16 vCPUs (AMD EPYC).", "Together these used 7.8 vCPU-hours."]}}